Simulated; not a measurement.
{"formula": "Sr2MnZrO6", "space_group": "Fm-3m", "property": "relaxed structure and formation energy", "method": {"name": "r²SCAN+U (U = 1.7 eV on Mn)", "program": "dft", "known_error": "On oxides and halides with a U in our tests, it missed measured formation enthalpies by 0.03 eV per atom and volumes by 1% on average. Its competing phases and elements may have used any of our builds. Put on one zero, their energies agreed within 0.13 meV per atom in nine of ten, but about one magnetic run in fifty ended in another state."}, "notes": ["The hull is built from a list of measured and predicted phases of these elements, in the same method. Most of those were relaxed by a learned potential and then loosely by DFT, which in a few left the potential's cell as it was.", "The energies of the metals with a U, and of O₂, F₂ and Cl₂, each have a shift that is fitted to measured formation enthalpies.", "Our list of phases has no other structure of this formula, so none was compared.", "Its gap is called direct or indirect in the zone of the magnetic cell, which is twice as large as the crystal's primitive cell and folds its bands.", "In our tests on oxides, the gap in r²SCAN with a U missed measured ones by 0.5 eV on average, and was about as often too wide as too narrow.", "r²SCAN+U can choose the wrong magnetic order, or give one to a crystal that really has none."], "caution": "Some of these results are doubtful; see the notes after them.", "values": {"formation_energy_eV_per_atom": -3.12, "energy_above_hull_meV_per_atom": 0, "band_gap_eV": 2.26, "gap_is_direct": true, "least_direct_gap_eV": 2.26, "density_g_per_cm3": 5.58, "volume_Å3_per_atom": 12.41, "magnetic_order": "antiferromagnetic", "kind_of_order_is_decided_in_this_method": true, "net_moment_μB_per_formula_unit": 0.0, "dimensions_of_bonding": 3, "is_polar": false, "nearest_neighbours_Å": {"Mn–O": 1.9, "Zr–O": 2.06, "Sr–O": 2.8}, "neighbours": {"Sr": "12 O at 2.80 Å [SrO₁₂ cuboctahedron]", "Mn": "6 O at 1.90 Å [MnO₆ octahedron]", "Zr": "6 O at 2.06 Å [ZrO₆ octahedron]", "O": "1 Mn at 1.90 Å, 1 Zr at 2.06 Å (Mn–O–Zr 180°) and 4 Sr at 2.80 Å"}, "shortest_distances_of_other_pairs_Å": {"Sr–Mn": 3.43, "Sr–Zr": 3.43, "Sr–Sr": 3.96, "Mn–Zr": 3.96}, "lowest_mixture_of_other_formulas": [{"formula": "SrMnO3", "space_group": "C222_1", "share_of_atoms": 0.5, "formation_energy_eV_per_atom": -2.551, "structure_is_from": "the Materials Project"}, {"formula": "SrZrO3", "space_group": "Pnma", "share_of_atoms": 0.5, "formation_energy_eV_per_atom": -3.681, "structure_is_from": "the Materials Project"}], "energy_above_that_mixture_meV_per_atom": -4}, "structure": {"cell": {"a": 7.918}, "sites": [["Sr", "8c", 0.25, 0.25, 0.25], ["Mn", "4a", 0, 0, 0], ["Zr", "4b", 0.5, 0.5, 0.5], ["O", "24e", 0.2394, 0, 0]], "relaxed_in": "r²SCAN+U (U = 1.7 eV on Mn)", "before_relaxation": {"source": "a calculated one from the Materials Project", "space_group": "Fm-3m", "cell": {"a": 8.026}, "sites": [["Sr", "8c", 0.25, 0.25, 0.25], ["Mn", "4a", 0, 0, 0], ["Zr", "4b", 0.5, 0.5, 0.5], ["O", "24e", 0.2398, 0, 0]]}}, "notes_on_the_results": {"notes": ["A learned potential took the relaxation's first steps, and DFT finished it. Its relaxation looked for no distortion of lower symmetry, except any that an order of spins or orbitals brings. A separate calculation of its harmonic phonons, in the same method, gave an imaginary mode. That may mean that the crystal would distort at 0 K, but in a metal or a magnet it can also be only an error of that calculation. These values are for the structure as given.", "Through its 12 O, Sr shares faces with 6 Sr, 4 Mn and 4 Zr, and corners with 12 Sr. Through its 6 O, Mn shares faces with 8 Sr, and corners with 6 Zr. Through its 6 O, Zr shares faces with 8 Sr, and corners with 6 Mn.", "The formation energy is relative to fcc Sr (ferromagnetic in r²SCAN, unlike the real metal; the moments lower that metal by about 8 meV per Sr atom), Mn's fitted energy, ω-Zr (not its usual form) and O₂'s fitted energy.", "The relaxed crystal is itself among the listed phases, one from the Materials Project, and the Materials Project or the COD lists a sample in its space group.", "In rougher runs, whose k-points may differ, another magnetic order lies only 0.7 meV per Mn above the one that is given, and has a gap in r²SCAN+U that is about 0.5 eV wider.", "Occupations of the d shells' natural orbitals, out of 1 for each spin, with U = 1.7 eV on Mn: Mn, majority 0.99 × 3, 0.47 × 2 and minority 0.33 × 2, 0.14 × 2, 0.13."]}, "run_times": {"relaxation_and_ground_state": ["r²SCAN+U single point, 7 runs (spin-polarised): from 8 s (10 atoms, 4×4×4 k-mesh) to 14 s (20 atoms, 32 k-points, light settings) on 4 vCPUs (AMD EPYC), summing to 73 s.", "r²SCAN+U single point (20 atoms, 216 k-points, spin-polarised): 11 s on 16 vCPUs (AMD EPYC).", "r²SCAN+U relaxation (10 atoms, 4×4×4 k-mesh, spin-polarised, 4 steps): 10 s on 4 vCPUs (AMD EPYC).", "r²SCAN+U single point (10 atoms, 4×4×4 k-mesh, light settings): 4 s on 4 vCPUs (AMD EPYC).", "r²SCAN+U single point with band energies, 2 runs (20 atoms, 216 k-points, spin-polarised): 12 s (bands at 19 k-points) and 20 s (bands at 49 k-points) on 16 vCPUs (AMD EPYC).", "Together these used 17 vCPU-minutes."]}}